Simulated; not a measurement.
{"formula": "BAsO4", "space_group": "I-4", "property": "point defect", "of": {"defect": "O vacancy"}, "method": {"name": "HSE06 supercell at one k-point, with the atoms held where r²SCAN left them after a search in PBEsol, and corrected for its size", "program": "VASP 6.6.1, with our DFT code for the band gap and the permittivities, and pydefect 0.10.1 for the correction", "known_error": "Seven anion vacancies' levels were 0.5 eV from measured ones on average."}, "notes": ["Charges from +2 to −4 were calculated, in a supercell of 78 atoms whose images lie 10.0 Å apart. There, at one mean-value k-point, away from Γ, VASP relaxed 24 defect structures with PBEsol, and then, with r²SCAN, the best at each charge that the defect held. A relaxation stops, often at its first step in the second functional, once it is predicted to gain under 4 meV more in the first or 8 meV in the second, and that gain is counted. One that runs out of steps may have up to 50 meV left. The size correction (after Kumagai and Oba) uses a static permittivity of 5.1 to 6.0 by axis.", "A charge more negative than −2 would be unusual for this defect, and isn't counted.", "Only the nearest neighbours are listed, so longer bonds may be left out.", "The remaining notes are on the crystal's structure and ground state.", "The gap in r²SCAN is typically 20 to 30% too narrow, by our tests."], "caution": "Some of these results are doubtful; see the notes after them.", "values": {"host_band_gap_eV": 6.86, "stable_charges": null, "transition_levels": [{"charges": "+2/0", "above_valence_band_eV": 2.23, "below_conduction_band_eV": 4.63}, {"charges": "0/-2", "above_valence_band_eV": null, "below_conduction_band_eV": null}]}, "structure": {"cell": {"a": 4.486, "c": 6.813}, "sites": [["B", "2a", 0, 0, 0], ["As", "2c", 0, 0.5, 0.25], ["O", "8g", 0.1579, 0.2246, 0.1175]], "relaxed_in": "r²SCAN", "starting_structure": "a measured one from the Crystallography Open Database"}, "ground_state": {"method": "r²SCAN", "program": "our DFT code", "energy_above_hull_meV_per_atom": 0, "magnetic_order": "none"}, "notes_on_the_results": {"notes": ["VASP then ran HSE06 on eight of the defect's structures and on the perfect cell, with the atoms held. Those are the states that were stable in r²SCAN or might become so, and the hybrid hasn't tested any other charge. The valence-band top is the perfect cell's highest level, moved by r²SCAN's step from its k-point to the true top, and the gap of 6.9 eV is HSE06's by our DFT code.", "The study in r²SCAN has these doubts. At a charge of −2, but for the move of the conduction-band bottom to HSE06's, electrons are bound hardly more deeply than in the perfect crystal, if at all, and may lie on the host. So that charge isn't counted. At a charge of −4, but for the move of the conduction-band bottom to HSE06's, electrons are bound hardly more deeply than in the perfect crystal, if at all, and may lie on the host. So that charge isn't counted. Whether a charge more negative than 0 is stable isn't known, since that turns on an energy that this method can't give. The hybrid ran only on its structures, so a level beside a charge of −2 and −4 isn't settled here either.", "As the Fermi level rises through the gap, the defect's charge seems to go from +2 to 0, then −2, then −4. (+2/0) lies 2.23 eV above the valence-band top and 4.63 eV below the conduction-band bottom. It takes more than one electron at once, but there the charge +1 lies 0.01 eV higher, so near that a negative U isn't shown. (0/−2) isn't settled, and came out 5.14 eV above the valence-band top and 1.72 eV below the conduction-band bottom. It takes more than one electron at once (negative U), and there the charge −1 lies 0.51 eV higher. (−2/−4) isn't settled, and came out 6.53 eV above the valence-band top and 0.33 eV below the conduction-band bottom. It takes more than one electron at once (negative U), and there the charge −3 lies 0.13 eV higher.", "Counting from the valence-band top, the study from r²SCAN's energies, in the same gap, has (+2/+1) at 2.13 eV; (+1/0) at 2.24 eV; (0/−2) at 5.06 eV; (−2/−4) at 6.43 eV. Not all of that study's levels are settled.", "At a charge of +2, one O atom nearby moves 2.2 Å, into the empty site (so that the vacancy is then on that atom's site), and then has 1 B at 1.35 Å and 1 As at 1.71 Å. At a charge of 0, one O atom nearby moves 2.2 Å, into the empty site (so that the vacancy is then on that atom's site), and then has 1 B at 1.36 Å and 1 As at 1.71 Å. At a charge of −2, one O atom nearby moves 1.7 Å, to lie between two empty sites, and then has 1 B at 1.35 Å and 1 As at 1.86 Å, while one other O atom moves 0.9 Å away from the site. At a charge of −4, one O atom nearby moves 1.3 Å, and then has 1 B at 1.40 Å and 1 As at 1.81 Å, while one other O atom moves 1.3 Å towards the site.", "At a charge of −4 the defect has more electrons than its kind usually holds. The extra electrons may be trapped on the host's atoms beside it, and no run shows whether they would be lower if trapped far away.", "HSE06 often makes so wide a gap too narrow, by a few tenths of an eV or, in the widest, by over 2 eV, so levels may lie further from one edge or both than is given, and one just inside the true gap may be missed.", "The remaining notes are on the crystal's structure and ground state.", "An estimate puts this formula's other structure higher. It rests on a stored DFT result in our DFT code's r²SCAN+rVV10, shifted by a fit to the scale of our DFT code's r²SCAN. Only the shift depends on a structure that a learned potential relaxed."]}, "run_times": {"this_property": ["Our DFT code, r²SCAN single point (6 atoms, 5×5×5 k-mesh): 4 s on 4 vCPUs (Intel Xeon 6975P-C).", "Our DFT code, HSE06 single point with band energies (6 atoms, 75 k-points, bands at 2 k-points): 12 s on 16 vCPUs (Intel Xeon).", "Our DFT code, r²SCAN single point with band energies (6 atoms, 7×7×7 k-mesh, bands at 4 k-points): 6 s on 4 vCPUs (Intel Xeon).", "Our DFT code, r²SCAN DFPT Γ-point phonons, permittivity and Born charges with their ground state (6 atoms, 5×5×5 k-mesh, further k-points of its own for the field's response): 17 s on 4 vCPUs (AMD EPYC).", "pydefect, finite-size charge corrections, 35 runs: 1 to 3 s each on 4 vCPUs (AMD EPYC), summing to 79 s.", "Its runs, timed or not, include those on the perfect crystal, and the semilocal search for the defect's structures."]}}